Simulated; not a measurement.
{"formula": "CsH5I2O6F4", "space_group": "P2_1/c", "property": "refractive index and optical absorption", "method": {"name": "r²SCAN by independent particles, moved to HSE06's gap, without excitons, local fields, phonons or spin–orbit coupling", "program": "dft", "known_error": "In our tests on 54 crystals with direct gaps over 1.2 eV, it missed the refractive index measured below the gap by 3% on average, while Abbe numbers were about a quarter too high, and absorption near the edge was often only half the measured."}, "notes": ["If p, d or f levels of I form a band edge, spin–orbit coupling mixes them, which can brighten a weak or forbidden transition, though not one that parity forbids, and can shrink the spread between polarisations.", "Coordinates of k are in the reciprocal axes of the conventional cell.", "The remaining notes are on the crystal's structure and ground state.", "The gap in r²SCAN is typically 20 to 30% too narrow, by our tests.", "With spin–orbit coupling a gap in r²SCAN is usually too narrow, so it needn't be nearer the real one than the gap without."], "caution": "Some of these results are doubtful; see the notes after them.", "structure": {"cell": {"a": 4.501, "b": 7.914, "c": 13.92, "beta": 91.22}, "sites": [["Cs", "2a", 0, 0, 0], ["H", "2c", 0, 0, 0.5], ["H", "4e", 0.1696, 0.0751, 0.3933], ["H", "4e", 0.1878, 0.5778, 0.1048], ["I", "4e", 0.4859, 0.1892, 0.7058], ["O", "4e", 0.0044, 0.5992, 0.0659], ["O", "4e", 0.095, 0.2181, 0.7033], ["O", "4e", 0.486, 0.0273, 0.3363], ["F", "4e", 0.4824, 0.0947, 0.8396], ["F", "4e", 0.5091, 0.241, 0.0678]], "relaxed_in": "r²SCAN", "starting_structure": "a measured one from the Crystallography Open Database"}, "values": {"refractive_index_at_long_wavelengths": 1.67, "electronic_permittivity": 2.8, "refractive_index_at_589_nm": 1.7, "refractive_index_at_589_nm_by_polarisation": {"along b": 1.67, "at 20° from c": 1.68, "at 19° from a": 1.75}, "birefringence_at_long_wavelengths": 0.07, "birefringence_at_589_nm": 0.078, "abbe_number": 37, "onset_of_direct_absorption_at_1_per_μm_eV": 5.46, "onset_above_band_gap_eV": 0.02, "onset_of_direct_absorption_at_10_per_μm_eV": 5.62, "direct_absorption_at_589_nm_per_μm": 0, "efficiency_of_an_ideal_solar_cell_0.5_μm_thick_by_direct_absorption_percent": 0.0}, "ground_state": {"method": "r²SCAN", "program": "dft", "energy_above_hull_meV_per_atom": 0, "magnetic_order": "none"}, "notes_on_the_results": {"notes": ["Every transition is moved up by 0.91 eV, which makes the least direct gap 5.44 eV, as in HSE06. That is also its band gap.", "The transition across r²SCAN's least direct gap, at the zone-boundary point k = (0.5, 0, 0), is weak: its Kane energy 2|p|²/m is 0.55 eV, as a mean over polarisations. That is summed over the 2 transitions within about 0.03 eV of the lowest. The first transition at that point whose mean Kane energy is 1 eV or more lies 0.14 eV higher.", "Some polarisation reaches 1 per μm at 5.44 eV, and at 5.76 eV all of them do, a spread of 0.32 eV. The first polarisation lies along b and the last nearly perpendicular to the ab plane, 90° apart.", "Up to 12 eV, the mean ε₂, smoothed, has peaks of 2.0 at 5.8 eV, 2.9 at 7.2 eV and 3.1 at 9.3 eV.", "Spin–orbit coupling, which is left out, narrows the least direct gap by 0.12 eV, and may move the onsets by as much.", "The onsets share the error of HSE06's gap. In our tests on crystals other than halides to which it gave 4 to 6 eV, HSE06 missed 14 measured band gaps by 0.4 eV on average, nearly always too narrow, and 28 edges of absorption by as much, either way."]}, "run_times": {"this_property": ["HSE06 single point with band energies (36 atoms, 18 k-points, bands at 3 k-points): 44 s on 16 vCPUs (AMD EPYC).", "r²SCAN single point with independent-particle optics, 2 runs (36 atoms, 36 k-points): 17 s (1 k-point for the optics, 68 empty bands) and 6.0 min (107 empty bands) on 16 vCPUs (AMD EPYC).", "Together these used 1.9 vCPU-hours."]}}